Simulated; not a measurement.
{"formula": "YIr4Sn6", "space_group": "I-42m", "property": "optical response and colour of a metal", "method": {"name": "r²SCAN", "program": "dft", "known_error": "In our tests on 21 metals, its reflectance near 633 nm missed the measured one by 4 percentage points in the median, but by 19 to 28 in copper, TiN and AuAl₂, and in an earlier test by 38 in VN."}, "notes": ["The spectrum is that of independent particles, without local fields or spin–orbit coupling. The free electrons' damping isn't calculated, but taken as 0.1 eV. The transitions between bands are smeared by 0.1 eV, and their lifetimes, which would smooth peaks and dips, are left out.", "A reflectance is a flat surface's at normal incidence, and the colour is that of its mirror reflection in daylight. They and ε are means over polarisations. The film is free-standing and has that mean ε, and the sunlight is AM1.5G. The sphere is far smaller than the wavelength, and a value for a range is a mean over photon energy.", "The lowest plasmon is taken as the first energy at which ε₁ rises through zero with an ε₂ under 2, or under 5 if that zero is sharp. The strongest peak of energy loss can lie far higher. Over 8 eV ε₁ often grazes zero, so the plasmon can be many eV wide, and another zero could have counted. Its energy hasn't been tested against measurement."], "structure": {"cell": {"a": 6.989, "c": 9.668}, "sites": [["Y", "2a", 0, 0, 0], ["Ir", "8i", 0.1892, 0.1892, 0.4231], ["Sn", "4c", 0, 0.5, 0], ["Sn", "8i", 0.1613, 0.1613, 0.7023]], "relaxed_in": "r²SCAN", "starting_structure": "a calculated one from the Alexandria database"}, "values": {"unscreened_plasma_energy_of_free_electrons_eV": 2.83, "least_unscreened_plasma_energy_over_polarisations_eV": 1.96, "polarisation_of_plasmon_and_onset": "across c", "lowest_plasmon_eV": 16.9, "interband_onset_eV": null, "reflectance_percent": {"450 nm": 47, "550 nm": 43, "633 nm": 41, "650 nm": 41}, "permittivity_at_633_nm": {"ε1": 14, "ε2": 12}, "interband_ε2": {"0.5 eV": 19, "0.75 eV": 16, "1 eV": 18, "1.25 eV": 9.7, "1.5 eV": 8.3, "2 eV": 12, "3 eV": 20, "5 eV": 12}, "colour_CIELAB": {"L*": 72, "a*": -2, "b*": -5, "C*": 5}, "sunlight_absorbed_by_an_opaque_piece_percent": 56, "daylight_through_a_10_nm_film_percent": 28, "width_of_hyperbolic_range_eV": 0.05, "absorption_of_a_small_sphere_in_water_um2_per_um3": {"400 to 700 nm": 8.0, "700 to 1350 nm": 5.3}, "mean_interband_ε2_from_800_to_2500_nm": 14}, "ground_state": {"method": "r²SCAN", "program": "dft", "energy_above_hull_meV_per_atom": 13, "magnetic_order": "none"}, "notes_on_the_results": {"notes": ["The free electrons' plasma energy is 2.83 eV (3.2 across c and 2.0 along c). The plasmon is given for light polarised across c, where the crystal conducts best. That polarisation's ε₁ first rises through zero at 0.84 eV, but with an ε₂ of 14 that is too damped to count as a plasmon. The lowest zero that is sharp, or has little loss, is the plasmon at 16.90 eV.", "Up to 8 eV, the mean ε₂ of the transitions between bands has a local peak of 20 at 3.0 eV. For light polarised across c, the ε₂ of the transitions between bands is already over 1 at 0.3 eV, the lowest energy that is looked at, so no onset is given. A clear window, in which it stays under 1 just above the plasmon, is looked for only where the plasmon lies under 5 eV.", "Between 0.5 and 5 eV, a small sphere of it in water absorbs with its most prominent peak at 1.16 eV, where its cross-section for each volume is 7.1 μm² per μm³ and ε is 4.1 + 10i for the polarisation that absorbs most. By 5 eV that cross-section has risen further, to 42. The sphere's plasmon needs ε₁ near −3.5 and a small ε₂.", "From 0.48 eV to 0.53 eV the crystal is hyperbolic: ε₁ is negative for one polarisation and positive for another, and in both larger in size than ε₂. The loss matters least at 0.49 eV, where ε is −32 + 31i across c and 18 + 17i along c. Its lower end is set by the positive ε₁, and just beyond it ε is 17 + 18i along c. Its upper end is set by the negative ε₁, and just beyond it ε is −24 + 24i across c."]}, "run_times": {"this_property": ["r²SCAN single point with independent-particle optics (11 atoms, 7×7×7 k-mesh, 176 bands, k·p interpolation between the k-points): 2.2 min on 4 vCPUs (AMD EPYC)."]}}